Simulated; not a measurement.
{"material": "amorphous Sn₇₁Zr₂₉ oxide", "nominal_atomic_percent": {"O": 66.67, "Sn": 23.67, "Zr": 9.67}, "how_its_cells_were_made": "The learned potential PET-MAD-S 1.6 cooled 6 melts of about 102 atoms (starting temperature 3700 to 4300 K) at 81 to 280 K/ps, with its pressure corrected to DFT's, to 45% of their starting temperature, and then to 300 K in a few ps. VASP, in r²SCAN+rVV10 without spin, then relaxed each glass's atoms and volume at 0 K. Springs kept the hot anions from pairing. So fast a quench leaves more disorder than a real glass has, and the composition may really crystallise or unmix.", "cell": "Number 4 of 6. One cell's values scatter about the glass's.", "atoms_in_the_cell": {"O": 68, "Sn": 24, "Zr": 10}, "structure": {"method": "A learned potential's quench, last relaxed in r²SCAN+rVV10 by our DFT code.", "cubic_cell_side_angstrom": 10.79, "positions_angstrom": {"O": [[10.63, 7.8, 1.69], [5.12, 1.5, 7.34], [1.79, 6.19, 3.67], [8.22, 9.55, 1.28], [5.82, 6.02, 4.71], [0.9, 1.01, 4.03], [2.17, 9.86, 2.93], [10.73, 10.63, 1.51], [2.24, 1.51, 8.67], [2.53, 6.12, 8.65], [10.52, 0.4, 9.52], [0.79, 4.44, 6.3], [5.97, 3.26, 9.17], [8.81, 7.96, 5.39], [9.54, 3.29, 5.25], [5.58, 2.65, 4.58], [5.92, 5.57, 1.44], [4.45, 2.12, 0.3], [2.47, 8.44, 5.62], [8.85, 2.66, 8.85], [4.37, 8.08, 7.94], [7.49, 3.79, 7.0], [2.5, 0.3, 6.22], [9.88, 8.57, 10.14], [0.85, 2.5, 0.98], [9.74, 6.05, 3.78], [4.81, 10.56, 1.66], [2.45, 6.18, 6.2], [4.68, 4.84, 6.81], [0.12, 2.02, 6.99], [3.29, 3.77, 9.11], [3.67, 7.74, 2.95], [4.51, 10.4, 9.41], [3.89, 4.84, 3.58], [2.35, 0.09, 0.32], [6.99, 8.32, 3.52], [0.74, 3.73, 3.5], [7.06, 6.86, 7.38], [10.77, 10.26, 6.25], [8.3, 6.25, 9.81], [4.93, 8.32, 5.07], [8.6, 1.24, 0.35], [5.93, 3.2, 1.9], [9.39, 4.22, 1.03], [6.96, 8.64, 9.73], [6.93, 0.89, 3.1], [8.22, 6.93, 1.57], [9.53, 5.75, 6.94], [5.57, 5.77, 9.74], [1.0, 5.44, 1.15], [2.78, 2.93, 5.71], [9.24, 2.12, 3.11], [3.04, 2.29, 2.68], [5.25, 8.23, 1.0], [0.39, 7.6, 7.13], [0.08, 6.35, 9.57], [7.68, 4.16, 3.78], [8.94, 9.3, 7.96], [1.66, 9.43, 8.73], [4.5, 0.22, 4.09], [2.21, 8.27, 0.5], [6.74, 9.49, 6.41], [7.96, 1.13, 6.2], [0.31, 3.76, 9.26], [0.31, 8.31, 4.14], [9.06, 10.12, 3.96], [7.03, 0.26, 8.84], [3.29, 4.72, 0.72]], "Sn": [[1.58, 0.96, 2.06], [0.73, 9.63, 10.62], [5.86, 4.68, 3.26], [2.3, 4.39, 2.44], [10.07, 2.5, 10.52], [6.79, 7.6, 5.51], [1.65, 7.87, 2.51], [6.24, 5.12, 7.96], [4.13, 1.45, 5.6], [9.57, 4.15, 3.07], [5.13, 4.09, 0.16], [1.43, 9.96, 4.85], [6.69, 7.03, 0.21], [5.84, 9.37, 8.22], [3.87, 9.48, 0.25], [8.76, 0.42, 2.22], [7.11, 2.02, 7.95], [4.99, 1.56, 2.48], [2.4, 7.87, 7.6], [0.95, 0.37, 7.8], [1.74, 4.99, 10.09], [8.77, 9.97, 6.04], [7.67, 2.26, 4.54], [0.78, 2.63, 5.2]], "Zr": [[2.82, 4.45, 7.23], [9.07, 8.11, 3.12], [4.03, 1.71, 9.22], [9.41, 7.3, 8.31], [3.73, 6.69, 4.72], [9.76, 3.8, 7.34], [8.5, 10.13, 10.05], [5.18, 9.12, 3.16], [9.85, 6.24, 0.5], [0.27, 6.45, 5.47]]}}, "density": {"method": "The volume that VASP's r²SCAN+rVV10 gave after the learned potential's quench.", "known_error": "It was 4% from the measured density (root mean square) in 45 oxide glasses and dense films.", "g_per_cm3": 6.41}, "thermal_conductivity": {"method": "Calculated by the harmonic theory of Allen and Feldman, in r²SCAN+rVV10 without spin, by our plane-wave PAW DFT code. That relaxed the cell's atoms again at its volume, to 0.003 eV/Å, and found its force constants by perturbation theory, at 500 eV and Γ. They were interpolated to 4×4×4 wavevectors, with the long-ranged forces of the Born charges. A mode's diffusivity sums its couplings to the others by the heat flux, and we gave that sum's delta function a Gaussian's standard deviation of 1.1 meV, which is four spacings of the lower half of the modes. The modes have Bose–Einstein statistics, and the structure is frozen at every temperature. Anharmonicity, the long free paths of sound waves, any electrons' heat and a film's interfaces are left out.", "known_error": "It usually reads low, and it failed its check on films. For about 55 bulk oxide glasses at room temperature, it gave a median 0.8 of the measured value, and 0.65 to 1.1 for eight in ten. About a quarter of those were measured as diffusivities, which we multiplied by our own heat capacities. For 19 oxide and nitride films the median was 0.8 too, but that range was 0.5 to 1.6, and it predicted the changes between one laboratory's films no better than assuming none. In–Zn and In–Ga–Zn oxides read 0.45 to 0.75, and no oxide of Hf or Zr could be checked. Other temperatures are nearly unchecked, and the cold values can be much lower still, as Si₃N₄'s was at 100 K.", "at_300_k_w_per_m_k": 0.926, "along_x_y_and_z_at_300_k_w_per_m_k": [0.933, 0.914, 0.931], "by_temperature_w_per_m_k": {"100 K": 0.459, "150 K": 0.64, "200 K": 0.77, "250 K": 0.862, "300 K": 0.926, "400 K": 1.01, "500 K": 1.05, "600 K": 1.07}}, "dielectric_response": {"method": "Perturbation theory in r²SCAN+rVV10 by our DFT code, on a shifted 2×2×2 mesh, with the ions' part from the harmonic modes at Γ. One soft mode can dominate that part in a cell.", "known_error": "These weren't themselves checked against measurements. In 356 oxide cells both constants were a median 2% above those of a method in VASP, whose static constant erred by about 25% against measured oxides. That one was 1.6 to 1.8 times too high for five of nine films with much La or Zr, and only 0.4 to 0.6 of the four highest measured constants, those of Nb₂O₅, SrTa₂O₆, LaLuO₃ and a bismuth borate.", "electronic_dielectric_constant": 4.48, "static_dielectric_constant": 17.3, "mean_born_charges_e": {"O": -2.23, "Sn": 4.25, "Zr": 5.0}}, "notes_on_the_results": {"remarks": ["1 of the 6 melts showed Bragg peaks at first, and ended amorphous only when cooled again, faster."]}, "run_times": ["r²SCAN+rVV10 relaxation, perturbation theory with a field and Allen–Feldman sums in our DFT code (102 atoms): 566 s on 16 vCPUs (AMD EPYC)."]}